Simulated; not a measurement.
{"formula": "Sr2SiO4", "space_group": "P2_1/m", "property": "electric field gradients and quadrupole couplings", "method": {"name": "r²SCAN", "program": "dft", "known_error": "In our tests on 74 crystals, 83 quadrupole couplings of various elements lay typically 10% from the measured ones, and within 25% four times in five, though small ones can be far off."}, "notes": ["The gradients are for atoms at rest. Vzz is the tensor's principal value of largest size. A coupling is the size of eQVzz/h, for the isotope's tabulated quadrupole moment Q (Stone, IAEA, INDC(NDS)-0833, 2021). A site's number counts its element's sites in the structure's order.", "The remaining notes are on the crystal's structure and ground state.", "The gap in r²SCAN is typically 20 to 30% too narrow, by our tests."], "caution": "Some of these results are doubtful; see the notes after them.", "structure": {"cell": {"a": 5.193, "b": 5.738, "c": 6.986, "beta": 105.86}, "sites": [["Sr", "2e", 0.1115, 0.25, 0.1089], ["Sr", "2e", 0.7939, 0.25, 0.502], ["Si", "2e", 0.3655, 0.25, 0.7322], ["O", "2e", 0.3041, 0.25, 0.4838], ["O", "2e", 0.687, 0.25, 0.8239], ["O", "4f", 0.2063, 0.0237, 0.784]], "relaxed_in": "r²SCAN", "starting_structure": "a calculated one from the Alexandria database"}, "values": {"sites": {"Sr1": {"Vzz_1e21_V_per_m2": -6.96, "asymmetry": 0.65, "isotope": "87Sr", "quadrupole_coupling_size_MHz": 51.3, "highest_NQR_line_MHz": 8.26}, "Sr2": {"Vzz_1e21_V_per_m2": -9.5, "asymmetry": 0.44, "isotope": "87Sr", "quadrupole_coupling_size_MHz": 70.1, "highest_NQR_line_MHz": 11.5}, "Si": {"Vzz_1e21_V_per_m2": -2.48, "asymmetry": 0.76}, "O1": {"Vzz_1e21_V_per_m2": 3.71, "asymmetry": 0.5, "Vzz_axis": "towards a neighbouring Si", "isotope": "17O", "quadrupole_coupling_size_MHz": 2.29, "highest_NQR_line_MHz": 0.658}, "O2": {"Vzz_1e21_V_per_m2": 3.96, "asymmetry": 0.99, "isotope": "17O", "quadrupole_coupling_size_MHz": 2.45, "highest_NQR_line_MHz": 0.65}, "O3": {"Vzz_1e21_V_per_m2": 3.92, "asymmetry": 0.28, "Vzz_axis": "at 14° to its shortest bond (to Si)", "isotope": "17O", "quadrupole_coupling_size_MHz": 2.43, "highest_NQR_line_MHz": 0.718}}}, "ground_state": {"method": "r²SCAN", "program": "dft", "energy_above_hull_meV_per_atom": 97, "magnetic_order": "none"}, "notes_on_the_results": {"notes": ["By Löwdin's projections, O1's p orbital along the axis of Vzz holds 1.63 electrons, and the two across it 1.73 each on average; O2's p orbital along the axis of Vzz holds 1.63 electrons, and the two across it 1.73 each on average; O3's p orbital along the axis of Vzz holds 1.63 electrons, and the two across it 1.73 each on average. These counts move charge from anions to cations, so they compare only between sites with like neighbours, and to about 0.03 electron. In our tests an imbalance of under 0.2 electron followed the gradient poorly.", "Where the asymmetry is near 1, Vzz's sign and axis say little.", "The remaining notes are on the crystal's structure and ground state.", "The crystal lies 97 meV per atom above another structure of this formula, one from the Materials Project in space group P2_1/c."]}, "run_times": {"this_property": ["r²SCAN single point with electric field gradients (14 atoms, 200 k-points): 17 s on 4 vCPUs (AMD EPYC).", "r²SCAN single point (14 atoms, 200 k-points): 23 s on 4 vCPUs (AMD EPYC).", "Together these used 2.7 vCPU-minutes."]}}